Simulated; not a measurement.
{"formula": "Ag2CdSnSe2S2", "space_group": "Fmm2", "property": "point defect", "of": {"defect": "S vacancy"}, "method": {"name": "HSE06 supercell at one k-point, with the atoms held where r²SCAN+rVV10 left them after a search in PBEsol, and corrected for its size", "program": "VASP 6.6.1, with our DFT code for the band gap and the permittivities, and pydefect 0.10.1 for the correction", "known_error": "Seven anion vacancies' levels were 0.5 eV from measured ones on average."}, "notes": ["Charges from +2 to 0 were calculated, in a supercell of 48 atoms whose images lie 11.1 Å apart. There, at one mean-value k-point, away from Γ, VASP relaxed seven defect structures with PBEsol, and then, with r²SCAN+rVV10, the best at each charge that the defect held. A relaxation stops, often at its first step in the second functional, once it is predicted to gain under 4 meV more in the first or 8 meV in the second, and that gain is counted. One that runs out of steps may have up to 50 meV left. The size correction (after Kumagai and Oba) uses a static permittivity of 9.5 to 10.8 by axis, from our DFT code's perturbation theory with r²SCAN. That functional gives this crystal a direct gap of only 0.35 eV, so the permittivity is a rough one, from a coarse k-mesh that avoids the points of high symmetry.", "VASP then ran HSE06 on three of the defect's structures and on the perfect cell, with the atoms held. Those are the states that were stable in r²SCAN or might become so, and the hybrid hasn't tested any other charge. The valence-band top is the perfect cell's highest level, moved by r²SCAN's step from its k-point to the true top, and the gap of 0.9 eV is HSE06's by our DFT code. These values leave out spin–orbit coupling, which hardly changes the ground state's gap.", "Only the nearest neighbours are listed, so longer bonds may be left out.", "The remaining notes are on the crystal's structure and ground state.", "r²SCAN+rVV10 puts Cu's and Ag's filled d levels too high, so such a compound's gap is typically 0.6 to 1.1 eV too narrow, and can close."], "caution": "Some of these results are doubtful; see the notes after them.", "structure": {"cell": {"a": 8.147, "b": 8.372, "c": 12.096}, "sites": [["Ag", "8b", 0.25, 0.25, 0], ["Cd", "4a", 0, 0, 0.2307], ["Sn", "4a", 0, 0, 0.7364], ["Se", "8c", 0, 0.2445, 0.8604], ["S", "8d", 0.2376, 0, 0.6143]], "relaxed_in": "r²SCAN+rVV10", "starting_structure": "a calculated one from the Open Quantum Materials Database"}, "values": {"host_band_gap_eV": 0.91, "stable_charges": [2, 0], "further_charges_may_be_stable": true, "transition_levels": [{"charges": "+2/0", "above_valence_band_eV": 0.2, "below_conduction_band_eV": 0.7}]}, "ground_state": {"method": "r²SCAN+rVV10", "program": "our DFT code", "energy_above_hull_meV_per_atom": 24, "magnetic_order": "none"}, "notes_on_the_results": {"notes": ["As the Fermi level rises through the gap, the defect's charge goes from +2 to 0. (+2/0) lies 0.20 eV above the valence-band top and 0.70 eV below the conduction-band bottom. It takes more than one electron at once (negative U), and there the charge +1 lies 0.29 eV higher. No negative state was found to be stable in the gap.", "Counting from the valence-band top, the study from r²SCAN+rVV10's energies, in the same gap, has (+2/0) at 0.12 eV.", "At a charge of +2, one Sn atom nearby moves 1.2 Å away from the site, and then has 1 S at 2.40 Å and 2 Se at 2.50 Å. At a charge of 0, its nearest Sn (at first 2.43 Å away) moves about 0.6 Å inwards, its 2 nearest Ag (at first 2.51 Å away) move about 0.7 Å outwards, and its nearest Cd (at first 2.56 Å away) moves about 0.8 Å outwards.", "No run was made at a negative charge, since the search stops where PBEsol shows no level of the defect's own for more electrons, so such a state isn't ruled out. That near the valence-band top, and at so high a charge, (+2/0) may not lie in the gap at all, given the error of the correction for the cell's size."]}, "run_times": {"this_property": ["Our DFT code, r²SCAN single point, 2 runs (8 atoms): 11 s (45 k-points) and 28 s (180 k-points) on 4 vCPUs (AMD EPYC).", "Our DFT code, r²SCAN single point with band energies, 3 runs (8 atoms, 128 k-points): from 12 s (bands at 4 k-points) to 45 s (bands at 110 k-points) on 4 vCPUs (AMD EPYC), summing to 77 s.", "Our DFT code, HSE06 single point with band energies (8 atoms, 75 k-points, bands at 1 k-point): 93 s on 16 vCPUs (AMD EPYC).", "Our DFT code, HSE06 single point (8 atoms, 75 k-points): 62 s on 16 vCPUs (AMD EPYC).", "Our DFT code, r²SCAN single point with band energies (8 atoms, 5×5×5 k-mesh, bands at 4 k-points): 15 s on 4 vCPUs (AMD EPYC).", "Our DFT code, r²SCAN DFPT permittivity and Born charges with their ground state (8 atoms, 45 k-points): 8.3 min on 4 vCPUs (AMD EPYC).", "Our DFT code, r²SCAN DFPT Γ-point phonons with their ground state (8 atoms, 45 k-points): 12 min on 16 vCPUs (AMD EPYC).", "pydefect, finite-size charge corrections, 14 runs: 1 to 3 s each on 4 vCPUs, summing to 29 s.", "Its runs, timed or not, include those on the perfect crystal, and the semilocal search for the defect's structures."]}}